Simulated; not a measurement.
{"film": "amorphous In–Ga–Zn oxide (In:Ga:Zn = 10:1:1)", "defect": "an oxygen vacancy", "series": "Oxygen vacancies in amorphous In–Ga–Zn oxide (In:Ga:Zn = 10:1:1), from site to site", "method": "Plane-wave PAW DFT in our DFT code, at the one k-point (¼, ¼, ¼) and at the film's own fixed lattice. r²SCAN found the structures, with the middle of a smooth cutoff at 330 eV in the searches and then at 540 eV. HSE06, DD-PBE0 and HISS are single points at those structures, at 510 eV. DD-PBE0 has 1/ε∞ = 0.25 of exact exchange, by the film's calculated ε∞, and HISS is a double range-separated hybrid. An even number of electrons was relaxed without spin, and then tested for a lower magnetic state in r²SCAN, but in the hybrids only at saddles with a narrow gap. \"HSE06, relaxed\" is no single point, but has each structure converged again in HSE06. At each charge DFT relaxed starting structures about the site, and for a full shell that stayed there a learned potential proposed more. The lowest form at the site was taken, which needn't be the lowest in the cell. Where hops were searched, it then settled, step by step, into any lower minimum that it reaches with its electrons kept, either over less than 0.2 eV or, if that minimum is no hop away, by a way no higher than its lowest hop. Values are for the settled form unless they say otherwise. A vacancy lies at that O site of the perfect film which is left over when all O are matched to those by the least movement, so it can move while trapped electrons stay on some of the same metals. An ionised one often settles at another site, and its main level then includes that move. Annealing, which wasn't done, would let an ionised one find lower sites and the glass close up further about it, and so raise its levels. A formation energy has the Fermi level at the conduction edge, counts O from ½O₂ and H from ½H₂ at rest, and has Kumagai and Oba's correction for a charge's images. A level (q/q′) is the Fermi level at which those charges tie. Levels are counted from the same method's conduction edge in the perfect cell, with its atoms at rest, so a negative one is in the gap and a positive one in the band. That edge is at Γ, from a 2×2×2 mesh. Electrons that spread over more than a quarter of the atoms are the band's, and give no value. Atoms' shares and charges, lengths and harmonic wavenumbers are r²SCAN's. A free energy adds the ideal gas and three modes for each atom that comes or goes, and no other change in the film's vibrations or edges. To see whether the glass itself had relaxed, each full shell's form was undone, with any missing O put back in the best of up to 25 holes. A form one hop away wasn't, and may include such a gain. It's the end of one of the lowest few hops, and others may end lower. In, Ga and Zn count as bonded to O within 2.65, 2.35 and 2.5 Å, and to H within 2.45, 2.2 and 2.25. A bond to O is broken or made if it passes that by 0.15 Å on both sides. Coordinates are in Å from the O, the vacant site, the H or the middle of two H.", "film's_making": "The film is modelled by 7 cubic, periodic and stoichiometric cells of 177 atoms, with no surface and no hydrogen of their own. A learned potential cooled each from a melt, at 30 K/ps from 1,900 to 700 K, at no pressure. Most compositions were cooled more slowly, but those like this one then tend to crystallise. 1 more of this film's cells was dropped for beginning to crystallise. r²SCAN relaxed the cells to zero pressure, though a cube keeps a shear stress of about 1 GPa, and aged them: it put a vacancy (neutral, and +2) or a proton at each O, or a hydride beside each metal atom, relaxed, undid that and relaxed again, and kept any form that was over 0.04 eV lower with no O–O or metal–metal bond. A wider search can still find lower ones. A sputtered or ALD film isn't made so, and its structure may differ.", "known_errors": "At 34 sites r²SCAN's search was repeated with twice the effort and another seed. Of their 60 forms, 49 kept their energy within 0.05 eV. Seven came out lower, by up to 0.4 eV (about 30% of r²SCAN's gap), and four higher, by up to 0.75. Forms in five compositions were relaxed again in cells eight times as large, in r²SCAN at the lower cutoff and with no new search. Some bare vacancies then gave their electrons to the band, and fell by 0.4 to 1.5 eV (30% of r²SCAN's gap or more), so the small cell can hold forms that a film wouldn't. They were all three neutral ones whose filled level lay within 0.3 eV of the conduction edge, three of 13 from there to 0.7, and seven of nine at +1 within 0.6, but none of 13 deeper forms. With electrons kept at the defect, 39 levels moved by 0.05 eV (root mean square; 4% of that gap), and 81 formation energies by 0.06, but 20 others, in which more than five atoms move over 0.5 Å, by 0.18 (15%). At the same structures, 16 r²SCAN levels differed in VASP by 0.04 eV, and 40 formation energies by 0.07 (root mean squares; 3 and 5% of the gap). From each method's conduction edge, 29 levels lay on average 0.57 eV higher in r²SCAN than in the RPA with G₀W₀'s edge, and 0.40 higher in HSE06 (19 and 14% of G₀W₀'s gap). DD-PBE0's and HISS's differed from the RPA's by 2 and 5% of it (root mean squares), though their gaps are 17% wider. Where the ionised vacancy barely stays at its site, how far it settles depends on the search. ", "lab_check": "We found no measured thermodynamic level or formation energy of this defect in an amorphous film, so those and their trends with composition are unchecked. In crystalline ZnO, each method makes the vacancy deep, with no stable +1 charge, as is observed. Its filled level's depth there was 32% (1.0 eV) less than its absorption peak's energy in HSE06, which misses our bar of 0.8 eV, and 9 to 11% less in DD-PBE0 and HISS. With no bar set, 53 neutral vacancies' filled levels in amorphous InGaZnO₄ were compared with the mean optical depths of states in two sorts of transistor, which were put down to vacancies only by comparison with DFT. On average HSE06's were 17 and 31% too shallow, DD-PBE0's 36 and 13% too deep, and HISS's within 15%. HSE06's gap of amorphous InGaZnO₄ is 21% under measured ones, and DD-PBE0's and HISS's are 8 to 9% over.", "cell": {"atoms": "In60 Ga6 Zn6 O105", "side_Å": 13.31, "film's_density_g/cm³": 6.57}, "site": "cell 2, site 141 (In3), an O that was chosen at random, apart from its cell's others", "that_O_in_the_perfect_film": {"its_metals_(and_how_many_O_each_has)": "In at 2.03 Å (5 O), In at 2.14 Å (6 O), In at 2.18 Å (6 O)", "Bader_charge_e": -1.28, "electron's_potential_energy_over_the_mean_at_O_eV": 0.23, "atoms_within_3.5_Å_xyz": "O 0.00 0.00 0.00; In 0.35 -0.21 -1.99; In -1.18 -0.65 1.66; In 1.01 1.73 0.84; O -0.07 1.02 2.50; O 1.76 -1.73 -1.42; O 0.46 -1.97 2.09; In 1.12 -2.68 0.30; O 2.60 0.35 1.43; O -1.74 0.23 -2.48; O -3.03 0.25 0.62; O -1.10 2.94 -0.07; O 0.48 1.79 -2.80"}, "cell's_gap_eV": {"r²SCAN": 1.1, "HSE06": 2.11, "DD-PBE0": 2.8, "HISS": 3.0, "HSE06, relaxed": 2.17}, "calculated_static_permittivity_in_the_correction": 14.6, "charges": [{"charge": "+2", "starting_structures": "26, of which 2 went to another place or bonding", "film's_change": {"furthest_move": "O by 1.43 Å", "move_over_0.5_Å": "4 O, 1 In and 1 Zn", "bonds_broken": "4 In–O and 2 Zn–O", "bonds_made": "2 In–O"}, "atoms_within_3.5_Å_xyz": "O -0.97 0.15 -1.28; In -1.30 -0.78 1.70; In 0.94 0.01 -2.14; O -0.08 0.93 2.29; In 1.10 2.03 0.96; O 0.48 -1.81 1.74; O 1.86 -1.68 -1.32; O 2.59 0.51 1.33; O -0.84 2.92 0.16; O -2.95 0.17 0.74; In 1.14 -2.89 0.14; In -1.40 2.22 -1.79; In -3.05 -0.48 -1.35", "formation_energy_eV": {"r²SCAN": 2.29, "HSE06": 2.24, "DD-PBE0": 2.86, "HISS": 3.08, "HSE06, relaxed": 2.3}, "of_which_the_images'_correction_in_r²SCAN_eV": 0.31, "a_lower_form_one_hop_away": {"hop": "the vacancy moves", "barrier_in_r²SCAN_eV": 0.69, "formation_energy_eV": {"r²SCAN": 1.86, "HSE06": 1.84, "DD-PBE0": 2.46, "HISS": 2.72, "HSE06, relaxed": 1.87}}}, {"charge": "+1", "starting_structures": "3, of which 3 gave electrons to the conduction band", "no_form": "r²SCAN found none here, and the hybrids weren't tried."}, {"charge": "0", "starting_structures": "34, of which 4 gave electrons to the conduction band", "trapped_electrons": {"of_the_highest_filled_level": "In with 4 O has 16% (and gains 0.51 e), In with 4 O has 9% (and gains 0.27 e)", "closest_of_those_metals": "In–In at 3.20 Å, against 3.50 in the perfect film"}, "film's_change": {"furthest_move": "Zn by 0.44 Å", "bonds_broken": "1 Zn–O"}, "atoms_within_3.5_Å_xyz": "In 0.46 0.03 -1.78; In 1.14 1.80 0.80; In -1.28 -0.72 1.76; O -0.12 1.01 2.29; O 1.77 -1.60 -1.26; O 0.46 -1.85 1.90; O -1.62 0.31 -2.19; O 2.62 0.35 1.41; O -2.97 0.17 0.65; In 1.15 -2.83 0.25; O -1.10 2.97 -0.10; O 0.52 1.90 -2.87", "trapped_electrons'_Kohn–Sham_level_eV": {"r²SCAN": 0.11, "HSE06": -0.16, "DD-PBE0": -0.74, "HISS": -0.38, "HSE06, relaxed": -0.51}, "formation_energy_eV": {"r²SCAN": 2.99, "HSE06": 2.76, "DD-PBE0": 2.81, "HISS": 3.21, "HSE06, relaxed": 2.73}}], "level_(+2/0)_from_the_conduction_edge_eV": {"r²SCAN": 0.35, "HSE06": 0.26, "DD-PBE0": -0.03, "HISS": 0.07, "HSE06, relaxed": 0.21}, "that_level_with_the_lower_forms_one_hop_away_eV": {"r²SCAN": 0.57, "HSE06": 0.46, "DD-PBE0": 0.18, "HISS": 0.25, "HSE06, relaxed": 0.43}, "stable_charge_at_the_conduction_edge,_before_any_hop": {"r²SCAN": "+2", "HSE06": "+2", "DD-PBE0": "0", "HISS": "+2", "HSE06, relaxed": "+2"}, "those_methods_agree_on_it": false, "notes": ["At charge 0, in r²SCAN and HSE06, the highest filled level lies over the conduction edge or within 0.3 eV of it, so in a larger cell the band may take its electrons.", "At charge 0, r²SCAN's search found a way under 0.2 eV high on which it gives electrons to the conduction band.", "In DD-PBE0, the other charge is the stable one after that hop."], "note_on_the_runs": "A run of rough relaxations has up to four, with the time of all and the steps of the longest.", "run_times": ["rough r²SCAN relaxations of a search, in our DFT code, 28 runs (176 to 177 atoms): 32 to 641 s each on 8 vCPUs (AMD EPYC, Intel Xeon).", "relaxations with a learned potential, and not DFT, 2 runs (176 atoms): 7 to 11 s each on one shared H100.", "r²SCAN relaxation and single point, in our DFT code, 3 runs (176 to 177 atoms): 323 to 494 s each on 8 vCPUs (AMD EPYC, Intel Xeon).", "single points in HSE06, DD-PBE0, HISS, with the search for lower states, in our DFT code, 3 runs (176 to 177 atoms): 40 to 91 s each on one H200.", "HSE06 relaxation and single point, in our DFT code, 3 runs (176 to 177 atoms): 23 to 31 s each on one H200.", "the molecule O₂ in each method, in our DFT code (2 atoms): 82 s on one H200.", "r²SCAN force constants by finite differences, in our DFT code (177 atoms): 318 s on 8 vCPUs (AMD EPYC).", "single points in r²SCAN, HSE06, DD-PBE0, HISS, with the search for lower states, in our DFT code (177 atoms): 156 s on one H200.", "single points in HSE06, with the search for lower states, in our DFT code (177 atoms): 43 s on one H200."]}